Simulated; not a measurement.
{"formula": "Ca2SnBr6", "space_group": "R-3m", "property": "band gap", "method": {"name": "HSE06, without phonons or spin–orbit coupling, but for the values that name the coupling", "program": "dft", "known_error": "In our tests on 31 oxides and halides of Zn, Cd, Ga, In, Ge, Sn or Sb, HSE06's gap was nearly always narrower than the measured one, by 0.55 eV on average."}, "notes": ["HSE06's band edges were sought on its k-mesh, at points where the ground state's bands lie at or near their edges, and where its own levels pointed to a narrower gap. So a place that symmetry doesn't fix is usually taken from those bands, and is only rough.", "The change that spin–orbit coupling makes to the gap is from HSE06 made self-consistent with it.", "Coordinates of k are in the reciprocal axes of the conventional cell."], "values": {"band_gap_eV": 3.03, "gap_type": "indirect", "valence_top_at": "near k = (0.32, 0.32, 0)", "conduction_bottom_at": "zone-boundary point k = (0, 0, 1.5)", "least_direct_gap_eV": 3.26, "least_direct_gap_at": "zone-boundary point k = (0, 0, 1.5)", "band_gap_with_spin_orbit_eV": 2.97, "least_direct_gap_with_spin_orbit_eV": 3.17}, "structure": {"cell": {"a": 4.246, "c": 56.583}, "sites": [["Ca", "6c", 0, 0, 0.445], ["Sn", "3a", 0, 0, 0], ["Br", "6c", 0, 0, 0.0843], ["Br", "6c", 0, 0, 0.1943], ["Br", "6c", 0, 0, 0.3032]], "relaxed_in": "r²SCAN+rVV10", "starting_structure": "a calculated one, made by putting other elements into a structure from the Materials Project or the Crystallography Open Database and relaxing it with the learned potential PET-OMat"}, "ground_state": {"method": "r²SCAN+rVV10", "program": "dft", "energy_above_hull_meV_per_atom": 19, "band_gap_eV": 2.55, "band_gap_with_spin_orbit_eV": 2.48, "magnetic_order": "none"}, "run_times": {"this_property": ["HSE06 single point with band energies, 2 runs (9 atoms): 13 s (16 k-points, bands at 2 k-points) and 15 s (49 k-points, bands at 6 k-points) on 16 vCPUs (AMD EPYC).", "HSE06+SOC single point with band energies (9 atoms, 16 k-points, bands at 2 k-points): 55 s on 16 vCPUs (AMD EPYC).", "Together these used 22 vCPU-minutes."]}}